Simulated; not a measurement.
{"fragment": "CH2CHC", "formula": "C3H3", "face": "HfSi(210)", "about": "Part of a network of reactions for the thermal atomic layer deposition of HfSi on itself. The slab was cut from the crystal at rev-vdW-DF2's lattice (a = 6.878, b = 3.778, c = 5.234 Å), and is 6.0 Å thick, with its lowest 42% of atoms held and Si outermost. In rev-vdW-DF2 it had the lowest surface energy of 39 endings of 9 low-index faces that aren't polar, each in its smallest cell, at chemical potentials midway between those of the film's equilibria with its two neighbouring solids. In rev-vdW-DF2's tests of this slab with Cl, CO and an adatom, a finer k-mesh than the energies' moved an energy of adsorption by up to 0.004 eV (0.2%), a wider cell (where the site was the same) by 0.009 eV (0.5%), and more held layers by 0.07 eV (4.1%), where the percentages are of those energies' mean size.", "method": "Plane-wave PAW DFT. rev-vdW-DF2 made the structures and vibrations, from starts that learned potentials proposed, and r²SCAN+rVV10, optB88-vdW and RPBE are single points on those structures. optB88-vdW is close kin to rev-vdW-DF2, so their agreement shows little, and RPBE has no dispersion, so it binds large fragments too weakly. A star marks what is adsorbed. Each fragment is alone in its cell on a clean face, where a film that grows is crowded and rough. Energies are electronic, with no zero-point energy unless they say so. The slab is Hf24Si24, with its lowest 20 atoms held, in a cell of 1.07 nm² by 22.5 Å, with a dipole correction. Its k-mesh is 2×2 shifted for structures and 3×3 for energies, which are extrapolated from a Gaussian smearing of 0.2 eV. Each energy had a search for lower electronic states. rev-vdW-DF2's also tested for a magnet, and the other methods have spin only where it found one. Free molecules and solids were relaxed in rev-vdW-DF2 too, in cells and meshes of their own, and each method has one cutoff for them and the slab. Atoms count as bonded within 1.22 times the sum of their covalent radii plus 0.1 Å, and hollows of different stacking aren't told apart. Wavenumbers are with the slab held still, so by the reduced mass the stretch of a bond to one of its atoms is too low, by up to about half where that atom is much the lighter.", "search": "The learned potential PET-MAD relaxed 112 starts, which were made by docking it at random sites. It then tried 64 changes to the lowest. Another learned potential relaxed 144 more starts. DFT relaxed 5 of the proposed structures.", "known_errors": ["Against 9 binding energies of H, O and small molecules on Ru, Rh and Ir, derived from measurements, the mean absolute error was 0.33 eV (29% of the mean size) in rev-vdW-DF2, 0.49 (43%) in r²SCAN+rVV10, 0.33 (29%) in optB88-vdW and 0.29 (25%) in RPBE. In rev-vdW-DF2, all of them were too strong. RPBE's error is mostly that of NH₃ and two alkanes, which it binds too weakly or not at all. In rev-vdW-DF2, 7 differences between them of over 0.2 eV (0.61 on average) were 25% off, and 100% had the right sign. So rev-vdW-DF2 missed our pass mark (0.2 eV and 25%, with differences under 50% off and 85% right in sign). Trends between faces are barely tested. No measured case had a halogen, a precursor or a large ligand, or was on Mo or a compound.", "A random 75 early fragments were searched again, about three times as hard and from another seed. In rev-vdW-DF2 that found a state over 0.1 eV lower (3% of a mean formation energy) in 6 of them, by at most 0.8 eV. The larger ones among them had had about 50 to 65 starts on PET-MAD, where later ones have 112."], "first_starts_that_became_something_else_on_PET-MAD": {"CH2CCH*": 1}, "formation_energy_eV": {"reaction": "3 CH4(g) → CH2CHC* + 4.5 H2(g)", "rev-vdW-DF2": 2.85, "r²SCAN+rVV10": 3.23, "optB88-vdW": 2.8, "RPBE": 3.86, "range": "1.06 eV, 33% of their mean size (0.43 eV without RPBE)", "signs": "agree"}, "in_rev-vdW-DF2": {"bonded": "C to 2 Hf and 1 Si; C to 1 Hf (×2)", "bonds_to_the_slab_Å": {"C1–Si(s)": [1.89], "C1–Hf(s)": [2.21, 2.33], "C2–Hf(s)": [2.46], "C4–Hf(s)": [2.5]}, "own_bonds_Å": {"C1–C2": 1.42, "C2–H3": 1.1, "C2–C4": 1.4, "C4–H5": 1.09, "C4–H6": 1.1}, "bader_charge_e": -1.59, "bader_charges_e": {"C1": -1.35, "C2": -0.08, "H3": 0.03, "C4": -0.24, "H5": 0.04, "H6": 0.02}, "work_function_eV": {"clean": 4.4, "with_it": 4.38}, "d_band_centre_of_the_bonded_atoms_when_clean_eV": 1.42, "largest_move_of_a_slab_atom_Å": 0.14, "wavenumbers_cm-1": "117 191 268 301 408 434 570 660 792 937 983 1162 1237 1370 1458 2982 2994 3121", "poses_and_their_eV_above_it_on_the_structures_mesh": [["C to 2 Hf and 1 Si; C to 1 Hf (×2)", 0.0], ["C to 2 Hf and 1 Si; C to 1 Hf; C to 2 Hf; H to 1 Hf", 0.16], ["C to 2 Hf and 1 Si; C to 1 Hf; C to 2 Hf; H to 1 Hf", 0.22], ["C to 2 Hf and 1 Si; C to 1 Hf (×2)", 0.22], ["C to 2 Hf and 1 Si; C to 1 Hf (×2)", 0.23]], "structure_Å": "C1 0.00 0.00 0.84; C2 -0.96 -0.27 1.85; H3 -1.00 -1.31 2.23; C4 -2.03 0.56 2.18; H5 -2.80 0.23 2.87; H6 -1.95 1.64 2.03; Hf(s) 1.00 -1.10 -0.79; Hf(s) -2.02 0.26 -0.30; Si(s) 0.33 1.68 0.03"}, "run_times": ["a search for a fragment's poses with the learned potential PET-MAD (54 atoms): 260 s on 16 vCPUs (AMD EPYC).", "relaxations with a learned potential, and not DFT (54 atoms): 11 s on one shared H100.", "rev-vdW-DF2 relaxation of a slab, 6 runs (48 to 54 atoms): 54 to 186 s each on 16 vCPUs (AMD EPYC, Intel Xeon).", "rev-vdW-DF2 single point on a slab, with a search for lower electronic states, 3 runs (48 to 54 atoms): 25 to 248 s each on 16 vCPUs (AMD EPYC, Intel Xeon).", "r²SCAN+rVV10 single point on a slab, with a search for lower electronic states, 2 runs (48 to 54 atoms): 90 to 409 s each on 16 vCPUs (AMD EPYC, Intel Xeon).", "optB88-vdW single point on a slab, with a search for lower electronic states, 2 runs (48 to 54 atoms): 50 to 79 s each on 16 vCPUs (AMD EPYC).", "RPBE single point on a slab, with a search for lower electronic states, 2 runs (48 to 54 atoms): 24 to 44 s each on 16 vCPUs (AMD EPYC, Intel Xeon).", "rev-vdW-DF2 force constants of an adsorbate by finite differences in the DFT code (54 atoms): 452 s on 16 vCPUs (AMD EPYC)."]}